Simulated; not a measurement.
{"material": "Be on GaSb(110)", "family": "semiconductors under one contact", "design": {"semiconductor": "GaSb", "face": "(110)", "contact": "Be"}, "name": "Be on GaSb(110)", "semiconductor": "GaSb", "semiconductor_face": "(110)", "contact": "Be", "contact_structure": "hcp", "contact_space_group": "P6_3/mmc", "spin": "none, so any magnetic order is left out", "terminating_element": null, "segregated_element": null, "method": "Periodic cells of alternating semiconductor and contact, each with two interfaces and its own orientation of the contact, which takes the strain. The learned potential PET-MAD chose each cell's endings and arrangement. Our DFT code then relaxed all but the semiconductor's middle in r²SCAN (PAW, 480 eV). A barrier joins r²SCAN's Fermi level to the bulk's HSE06 band edges through the electrostatic potential in that middle, with spin–orbit coupling in the valence edge. It and the interface energy are means of the cell's two interfaces. The interface energy is against the bulk semiconductor and the strained contact, whose strain energy is the learned potential's, at the chemical potentials given, which are in the middle of any range that is left free, and against the pure element for any added atoms. That with no reservoir has each cell at the potentials that favour it least, of those that the two crystals allow. A relaxation has settled once its forces are under 0.12 eV/Å and the next step promises under 0.03 eV, or once they are under 0.35 eV/Å and two steps have gained under 0.03 eV.", "check_against_measurements": {"summary": "The calculated electron barriers were compared with 84 published values, for cleanly laid metals and a few silicides on 16 semiconductors, and their difference between two semiconductors under one contact was 0.42 eV off (root mean square), or 0.38 eV without two partly finished cases. Diamond, SiC, GaN and ZnO were then set aside, as their barriers had been 0.6 to 1.2 eV off in separate checks of changing the contact, and on the other eleven it was 0.30 eV off, against 0.58 eV for predicting none, with barriers that were 0.16 eV too low on average, and nearly 0.4 eV on ZnS, ZnTe and CdTe. The difference between two contacts on one III–V crystal was worse than predicting none, and so was that between two nitrides or other such compounds on Si or Ge. On Ge, counting a later comparison, six of the seven contacts that were calculated under 0.35 eV measure 0.49 to 0.60. The ordered alloys, InAs, GaSb, AlSb, AlP, BP, BAs, BeTe, CdSe, the polar faces of CdS, compound contacts on any of these but Si and Ge, hole barriers, interface energies and the effect of changing the face are unchecked.", "properties": {"electron barrier": {"bar": "missed, with an error in a change of 0.42 eV, against a bar of 0.40 and 1.50 for predicting no change, once two partly finished cases are counted", "least_change_taken_as_resolved": "0.45 eV"}}, "failed": {"a barrier's change between two contacts on one III–V crystal": "an error in a change of 0.22 eV, against a bar of 0.40 and 0.17 for predicting no change", "a barrier's change between two nitrides or other such compounds on Si or Ge": "an error in a change of 0.36 eV, against a bar of 0.40 and 0.26 for predicting no change"}}, "notes": ["every interface is clean and at 0 K; the search lets the outer 3 to 4 Å of each crystal mix, which for a reactive metal can take up most or all of the contact, as that may be only 11 Å thick", "the search is short and can miss the lowest arrangement, and the barriers have no image lowering or band bending", "the k-mesh is shifted to leave out the zone's centre, so states at a band's very edge aren't sampled; a negative barrier means that the Fermi level lies in the band, and its size is rough", "VASP supplied the band edges' small steps from the k-mesh to the true extrema, and the spin–orbit shift"], "caution": "Some of these results are doubtful; see the notes after them.", "electron_barrier_eV": 0.03, "hole_barrier_eV": 0.51, "hse06_band_gap_eV": 0.54, "interface_energy_J_per_m2": 1.65, "interface_energy_with_no_reservoir_J_per_m2": 1.66, "values_are": "means over the cells", "cells_without_a_result": 0, "barrier_standard_error_eV": 0.08, "barrier_standard_error_is": "from the 0.14 eV by which such a contact's cells usually scatter", "chemical_potentials_against_the_elements_eV": {"Ga": -0.23, "Sb": -0.23, "Be": 0.0}, "cells": [{"contact_face": "(0001)", "contact_strains_percent": [4.6, 1.0], "area_angstrom2": 79.8, "formula": "Be136Ga36Sb36", "electron_barrier_eV": 0.01, "hole_barrier_eV": 0.53, "interface_energy_J_per_m2": 1.62, "k_mesh": [4, 2, 1], "largest_force_eV_per_angstrom": 0.062, "relaxation_settled": true, "thickest_mixed_layer_angstrom": 0.0, "contact_atoms": 136, "contact_atoms_over_3.6_angstrom_from_the_semiconductors": 102, "structure_from_the_learned_potential": {"lattice_angstrom": [[0.0, 6.132, 0.0], [-13.008, 0.0, 0.0], [-6.526, 0.998, 40.693]], "species": ["Be", "Be", "Be", "Be", "Be", "Be", "Be", "Be", "Be", "Be", "Be", "Be", "Be", "Be", "Be", "Be", "Be", "Be", "Be", "Be", "Be", "Be", "Be", "Be", "Be", "Be", "Be", "Be", "Be", "Be", "Be", "Be", "Be", "Be", "Ga", "Ga", "Ga", "Sb", "Sb", "Sb", "Sb", "Sb", "Ga", "Sb", "Ga", "Ga", "Sb", "Ga", "Sb", "Ga", "Ga", "Sb", "Sb", "Sb", "Sb", "Ga", "Ga", "Ga", "Sb", "Sb", "Sb", "Ga", "Ga", "Ga", "Sb", "Sb", "Sb", "Ga", "Ga", "Ga", "Sb", "Sb", "Sb", "Ga", "Ga", "Ga", "Sb", "Sb", "Sb", "Ga", "Ga", "Ga", "Sb", "Sb", "Sb", "Ga", "Ga", "Ga", "Sb", "Ga", "Ga", "Ga", "Sb", "Sb", "Ga", "Ga", "Sb", "Ga", "Sb", "Sb", "Sb", "Sb", "Sb", "Ga", "Ga", "Ga", "Be", "Be", "Be", "Be", "Be", "Be", "Be", "Be", "Be", "Be", "Be", "Be", "Be", "Be", "Be", "Be", "Be", "Be", "Be", "Be", "Be", "Be", "Be", "Be", "Be", "Be", "Be", "Be", "Be", "Be", "Be", "Be", "Be", "Be", "Be", "Be", "Be", "Be", "Be", "Be", "Be", "Be", "Be", "Be", "Be", "Be", "Be", "Be", "Be", "Be", "Be", "Be", "Be", "Be", "Be", "Be", "Be", "Be", "Be", "Be", "Be", "Be", "Be", "Be", "Be", "Be", "Be", "Be", "Be", "Be", "Be", "Be", "Be", "Be", "Be", "Be", "Be", "Be", "Be", "Be", "Be", "Be", "Be", "Be", "Be", "Be", "Be", "Be", "Be", "Be", "Be", "Be", "Be", "Be", "Be", "Be", "Be", "Be", "Be", "Be", "Be", "Be"], "cartesian_positions_angstrom": [[-12.58, 4.755, -15.928], [-4.166, 5.483, -15.922], [-8.761, 0.058, -15.918], [-1.868, 5.138, -15.92], [-7.988, 4.06, -15.912], [-1.111, 2.985, -15.9], [-0.338, 0.796, -15.898], [-10.274, 4.387, -15.893], [-7.219, 1.897, -15.883], [-5.689, 3.701, -15.882], [-2.634, 1.179, -15.879], [-11.803, 2.599, -15.883], [-6.464, 5.852, -15.881], [-9.525, 2.229, -15.874], [-3.382, 3.354, -15.866], [-11.054, 0.415, -15.867], [-4.92, 1.528, -15.856], [-0.603, 5.549, -14.171], [-8.246, 2.768, -14.137], [-12.845, 3.459, -14.13], [-2.921, 5.935, -14.13], [-6.754, 4.53, -14.12], [-5.229, 0.185, -14.129], [-1.322, 1.703, -14.122], [-11.371, 5.2, -14.118], [-7.505, 0.551, -14.108], [-9.783, 0.89, -14.102], [-2.118, 3.84, -14.089], [-12.083, 1.27, -14.09], [-9.018, 4.855, -14.086], [-5.948, 2.421, -14.065], [-4.43, 4.207, -14.056], [-3.626, 2.068, -14.053], [-10.556, 3.073, -14.016], [-8.703, 6.037, -12.03], [-12.962, 6.091, -12.024], [-4.29, 5.777, -11.99], [-6.411, 1.384, -11.872], [-10.83, 1.646, -11.862], [-2.264, 1.435, -11.844], [-8.66, 4.618, -9.792], [-0.009, 4.628, -9.792], [-6.524, 3.052, -9.758], [-4.334, 4.514, -9.713], [-2.146, 3.068, -9.727], [-10.843, 3.167, -9.673], [-10.838, 1.528, -7.594], [-4.336, 6.139, -7.588], [-6.509, 1.529, -7.593], [-8.664, 6.136, -7.59], [0.0, 6.127, -7.59], [-2.158, 1.521, -7.584], [0.0, 4.599, -5.42], [-8.672, 4.599, -5.42], [-4.336, 4.599, -5.42], [-10.84, 3.066, -5.42], [-6.504, 3.066, -5.42], [-2.168, 3.066, -5.42], [-10.84, 1.533, -3.252], [-6.504, 1.533, -3.252], [-2.168, 1.533, -3.252], [-8.672, 0.0, -3.252], [-4.336, 0.0, -3.252], [0.0, 0.0, -3.252], [-8.672, 4.599, -1.084], [-4.336, 4.599, -1.084], [0.0, 4.599, -1.084], [-6.504, 3.066, -1.084], [-2.168, 3.066, -1.084], [-10.84, 3.066, -1.084], [-6.504, 1.533, 1.084], [-2.168, 1.533, 1.084], [-10.84, 1.533, 1.084], [-4.336, 0.0, 1.084], [0.0, 0.0, 1.084], [-8.672, 0.0, 1.084], [-4.336, 4.599, 3.252], [0.0, 4.599, 3.252], [-8.672, 4.599, 3.252], [-2.168, 3.066, 3.252], [-10.84, 3.066, 3.252], [-6.504, 3.066, 3.252], [-2.168, 1.533, 5.42], [-10.84, 1.533, 5.42], [-6.504, 1.533, 5.42], [0.0, 0.0, 5.42], [-8.672, 0.0, 5.42], [-4.336, 0.0, 5.42], [-12.999, 4.586, 7.578], [-2.175, 3.077, 7.58], [-10.838, 3.064, 7.587], [-6.5, 3.06, 7.594], [-4.348, 4.593, 7.598], [-8.672, 4.593, 7.599], [-8.69, 0.092, 9.688], [-12.986, 0.027, 9.698], [-2.175, 1.448, 9.699], [-4.349, 6.094, 9.783], [-6.495, 1.526, 9.793], [-10.848, 1.578, 9.798], [-0.091, 4.562, 11.821], [-8.667, 4.705, 11.888], [-4.218, 4.384, 11.891], [-2.057, 2.703, 11.98], [-10.824, 3.043, 12.032], [-6.541, 2.932, 12.034], [-8.394, 0.035, 14.031], [-2.262, 1.145, 14.045], [-1.465, 5.109, 14.065], [-3.803, 5.501, 14.065], [-6.869, 1.787, 14.086], [-7.607, 3.944, 14.095], [-5.383, 3.599, 14.097], [-0.774, 2.861, 14.096], [-9.961, 4.314, 14.106], [-3.064, 3.247, 14.108], [-9.205, 2.128, 14.106], [-10.7, 0.375, 14.107], [-12.201, 4.724, 14.118], [-12.978, 0.763, 14.118], [-6.08, 5.82, 14.118], [-4.591, 1.452, 14.136], [-11.471, 2.462, 14.165], [-1.783, 3.759, 15.863], [-6.376, 4.472, 15.868], [-2.545, 5.926, 15.871], [-12.503, 3.369, 15.879], [-7.911, 2.648, 15.885], [-9.446, 0.831, 15.884], [-10.958, 5.178, 15.89], [-7.147, 0.494, 15.89], [-0.25, 5.559, 15.89], [-4.082, 4.118, 15.89], [-3.307, 1.945, 15.892], [-4.846, 0.137, 15.892], [-8.67, 4.822, 15.896], [-1.038, 1.582, 15.901], [-5.621, 2.29, 15.902], [-10.196, 2.995, 15.911], [-11.719, 1.201, 15.92], [-4.566, 1.447, 17.68], [-3.804, 5.42, 17.675], [-3.036, 3.257, 17.665], [-6.862, 1.803, 17.689], [-6.098, 5.775, 17.671], [-5.332, 3.611, 17.667], [-9.157, 2.158, 17.679], [-8.395, 6.128, 17.676], [-7.628, 3.964, 17.664], [-11.455, 2.526, 17.691], [-10.689, 0.362, 17.681], [-9.925, 4.323, 17.674], [-0.743, 2.897, 17.67], [-12.99, 0.728, 17.681], [-12.224, 4.692, 17.673], [-2.274, 1.093, 17.681], [-1.51, 5.06, 17.663], [-4.844, 0.129, 19.456], [-4.08, 4.097, 19.452], [-3.313, 1.936, 19.457], [-7.14, 0.487, 19.453], [-6.375, 4.454, 19.446], [-5.608, 2.292, 19.46], [-9.434, 0.847, 19.456], [-8.671, 4.814, 19.454], [-7.904, 2.652, 19.454], [-11.731, 1.21, 19.464], [-10.968, 5.176, 19.452], [-10.201, 3.011, 19.463], [-1.017, 1.574, 19.458], [-0.253, 5.541, 19.457], [-12.496, 3.376, 19.454], [-2.55, 5.904, 19.446], [-1.784, 3.738, 19.448], [-4.566, 1.441, 21.241], [-3.802, 5.405, 21.235], [-3.037, 3.244, 21.237], [-6.864, 1.803, 21.238], [-6.099, 5.767, 21.224], [-5.333, 3.605, 21.234], [-9.159, 2.166, 21.238], [-8.394, 6.131, 21.234], [-7.629, 3.967, 21.231], [-11.456, 2.527, 21.248], [-10.69, 0.362, 21.234], [-9.926, 4.329, 21.238], [-0.741, 2.888, 21.235], [-12.984, 0.724, 21.242], [-12.221, 4.689, 21.236], [-2.27, 1.082, 21.235], [-1.507, 5.049, 21.227], [-4.84, 0.118, 23.01], [-4.08, 4.083, 23.018], [-3.318, 1.922, 23.025], [-7.135, 0.482, 22.998], [-6.374, 4.448, 23.008], [-5.608, 2.282, 23.023], [-9.434, 0.856, 23.014], [-8.674, 4.814, 23.012], [-7.908, 2.649, 23.018], [-11.731, 1.214, 23.025], [-10.965, 5.177, 23.009], [-10.202, 3.017, 23.031], [-1.018, 1.572, 23.022], [-0.252, 5.536, 23.014], [-12.497, 3.375, 23.021], [-2.546, 5.891, 22.996], [-1.786, 3.732, 23.017]]}, "structure_relaxed_in_r2scan": {"lattice_angstrom": [[0.0, 6.132, 0.0], [-13.008, 0.0, 0.0], [-6.534, 1.019, 40.634]], "species": ["Be", "Be", "Be", "Be", "Be", "Be", "Be", "Be", "Be", "Be", "Be", "Be", "Be", "Be", "Be", "Be", "Be", "Be", "Be", "Be", "Be", "Be", "Be", "Be", "Be", "Be", "Be", "Be", "Be", "Be", "Be", "Be", "Be", "Be", "Ga", "Ga", "Ga", "Sb", "Sb", "Sb", "Sb", "Sb", "Ga", "Sb", "Ga", "Ga", "Sb", "Ga", "Sb", "Ga", "Ga", "Sb", "Sb", "Sb", "Sb", "Ga", "Ga", "Ga", "Sb", "Sb", "Sb", "Ga", "Ga", "Ga", "Sb", "Sb", "Sb", "Ga", "Ga", "Ga", "Sb", "Sb", "Sb", "Ga", "Ga", "Ga", "Sb", "Sb", "Sb", "Ga", "Ga", "Ga", "Sb", "Sb", "Sb", "Ga", "Ga", "Ga", "Sb", "Ga", "Ga", "Ga", "Sb", "Sb", "Ga", "Ga", "Sb", "Ga", "Sb", "Sb", "Sb", "Sb", "Sb", "Ga", "Ga", "Ga", "Be", "Be", "Be", "Be", "Be", "Be", "Be", "Be", "Be", "Be", "Be", "Be", "Be", "Be", "Be", "Be", "Be", "Be", "Be", "Be", "Be", "Be", "Be", "Be", "Be", "Be", "Be", "Be", "Be", "Be", "Be", "Be", "Be", "Be", "Be", "Be", "Be", "Be", "Be", "Be", "Be", "Be", "Be", "Be", "Be", "Be", "Be", "Be", "Be", "Be", "Be", "Be", "Be", "Be", "Be", "Be", "Be", "Be", "Be", "Be", "Be", "Be", "Be", "Be", "Be", "Be", "Be", "Be", "Be", "Be", "Be", "Be", "Be", "Be", "Be", "Be", "Be", "Be", "Be", "Be", "Be", "Be", "Be", "Be", "Be", "Be", "Be", "Be", "Be", "Be", "Be", "Be", "Be", "Be", "Be", "Be", "Be", "Be", "Be", "Be", "Be", "Be"], "cartesian_positions_angstrom": [[-12.566, 4.732, -15.9], [-4.148, 5.476, -15.889], [-8.752, 0.042, -15.903], [-1.859, 5.113, -15.901], [-7.974, 4.05, -15.887], [-1.101, 2.963, -15.878], [-0.323, 0.768, -15.892], [-10.262, 4.37, -15.874], [-7.204, 1.874, -15.858], [-5.675, 3.696, -15.855], [-2.614, 1.163, -15.862], [-11.797, 2.571, -15.86], [-6.458, 5.826, -15.865], [-9.51, 2.212, -15.856], [-3.368, 3.348, -15.84], [-11.044, 0.394, -15.857], [-4.898, 1.513, -15.827], [-0.6, 5.55, -14.157], [-8.251, 2.778, -14.128], [-12.855, 3.451, -14.126], [-2.906, 5.935, -14.123], [-6.758, 4.526, -14.093], [-5.257, 0.196, -14.112], [-1.316, 1.672, -14.097], [-11.362, 5.193, -14.098], [-7.526, 0.535, -14.111], [-9.799, 0.882, -14.109], [-2.102, 3.837, -14.068], [-12.088, 1.252, -14.094], [-9.048, 4.859, -14.07], [-5.941, 2.423, -14.041], [-4.448, 4.213, -14.023], [-3.628, 2.072, -14.047], [-10.549, 3.077, -14.0], [-8.723, 6.036, -12.034], [-12.988, 6.208, -12.03], [-4.282, 5.724, -11.992], [-6.409, 1.329, -11.843], [-10.808, 1.65, -11.812], [-2.327, 1.44, -11.785], [-8.652, 4.624, -9.788], [-0.017, 4.668, -9.821], [-6.531, 3.041, -9.762], [-4.352, 4.509, -9.684], [-2.151, 3.102, -9.717], [-10.847, 3.209, -9.667], [-10.845, 1.543, -7.599], [-4.342, 6.153, -7.593], [-6.517, 1.532, -7.585], [-8.672, 6.141, -7.599], [-0.001, 6.133, -7.603], [-2.156, 1.532, -7.585], [0.0, 4.599, -5.42], [-8.672, 4.599, -5.42], [-4.336, 4.599, -5.42], [-10.84, 3.066, -5.42], [-6.504, 3.066, -5.42], [-2.168, 3.066, -5.42], [-10.84, 1.533, -3.252], [-6.504, 1.533, -3.252], [-2.168, 1.533, -3.252], [-8.672, 0.0, -3.252], [-4.336, 0.0, -3.252], [0.0, 0.0, -3.252], [-8.672, 4.599, -1.084], [-4.336, 4.599, -1.084], [0.0, 4.599, -1.084], [-6.504, 3.066, -1.084], [-2.168, 3.066, -1.084], [-10.84, 3.066, -1.084], [-6.504, 1.533, 1.084], [-2.168, 1.533, 1.084], [-10.84, 1.533, 1.084], [-4.336, 0.0, 1.084], [0.0, 0.0, 1.084], [-8.672, 0.0, 1.084], [-4.336, 4.599, 3.252], [0.0, 4.599, 3.252], [-8.672, 4.599, 3.252], [-2.168, 3.066, 3.252], [-10.84, 3.066, 3.252], [-6.504, 3.066, 3.252], [-2.168, 1.533, 5.42], [-10.84, 1.533, 5.42], [-6.504, 1.533, 5.42], [0.0, 0.0, 5.42], [-8.672, 0.0, 5.42], [-4.336, 0.0, 5.42], [-12.998, 4.591, 7.584], [-2.177, 3.077, 7.602], [-10.837, 3.068, 7.6], [-6.499, 3.062, 7.606], [-4.349, 4.596, 7.592], [-8.669, 4.6, 7.599], [-8.681, 0.115, 9.68], [-12.987, 0.032, 9.713], [-2.187, 1.431, 9.697], [-4.362, 6.083, 9.788], [-6.487, 1.536, 9.797], [-10.846, 1.586, 9.807], [-0.103, 4.486, 11.777], [-8.647, 4.698, 11.846], [-4.223, 4.355, 11.857], [-2.079, 2.662, 12.002], [-10.801, 3.084, 12.035], [-6.552, 2.936, 12.052], [-8.376, 0.01, 14.03], [-2.266, 1.132, 14.039], [-1.458, 5.088, 14.072], [-3.785, 5.475, 14.058], [-6.877, 1.776, 14.082], [-7.595, 3.934, 14.12], [-5.369, 3.592, 14.116], [-0.756, 2.854, 14.111], [-9.953, 4.306, 14.133], [-3.057, 3.242, 14.138], [-9.184, 2.106, 14.122], [-10.694, 0.36, 14.114], [-12.185, 4.703, 14.113], [-12.95, 0.754, 14.139], [-6.071, 5.813, 14.111], [-4.577, 1.436, 14.143], [-11.458, 2.46, 14.171], [-1.79, 3.756, 15.876], [-6.382, 4.479, 15.875], [-2.548, 5.932, 15.87], [-12.51, 3.382, 15.882], [-7.919, 2.647, 15.893], [-9.451, 0.834, 15.888], [-10.956, 5.186, 15.899], [-7.158, 0.501, 15.878], [-0.254, 5.562, 15.882], [-4.095, 4.117, 15.888], [-3.31, 1.942, 15.898], [-4.85, 0.142, 15.885], [-8.682, 4.816, 15.888], [-1.035, 1.59, 15.902], [-5.626, 2.296, 15.905], [-10.202, 3.001, 15.928], [-11.721, 1.206, 15.921], [-4.566, 1.442, 17.672], [-3.799, 5.416, 17.655], [-3.029, 3.244, 17.656], [-6.86, 1.789, 17.67], [-6.092, 5.771, 17.656], [-5.334, 3.606, 17.66], [-9.155, 2.152, 17.671], [-8.386, 6.123, 17.656], [-7.621, 3.954, 17.654], [-11.454, 2.512, 17.683], [-10.687, 0.359, 17.669], [-9.922, 4.319, 17.671], [-0.74, 2.891, 17.662], [-12.981, 0.723, 17.67], [-12.218, 4.687, 17.66], [-2.269, 1.084, 17.661], [-1.504, 5.049, 17.65], [-4.847, 0.139, 19.437], [-4.085, 4.106, 19.439], [-3.321, 1.943, 19.448], [-7.143, 0.498, 19.436], [-6.378, 4.466, 19.434], [-5.612, 2.3, 19.444], [-9.44, 0.859, 19.441], [-8.678, 4.824, 19.444], [-7.913, 2.662, 19.446], [-11.735, 1.221, 19.455], [-10.969, 5.188, 19.44], [-10.203, 3.019, 19.454], [-1.024, 1.587, 19.445], [-0.259, 5.553, 19.441], [-12.502, 3.386, 19.441], [-2.553, 5.912, 19.432], [-1.788, 3.747, 19.439], [-4.563, 1.433, 21.22], [-3.796, 5.401, 21.213], [-3.028, 3.239, 21.217], [-6.859, 1.796, 21.22], [-6.094, 5.764, 21.206], [-5.326, 3.598, 21.218], [-9.155, 2.163, 21.22], [-8.388, 6.127, 21.21], [-7.624, 3.964, 21.213], [-11.447, 2.52, 21.234], [-10.683, 0.357, 21.213], [-9.916, 4.326, 21.226], [-0.735, 2.885, 21.221], [-12.98, 0.718, 21.221], [-12.216, 4.688, 21.221], [-2.265, 1.076, 21.214], [-1.499, 5.047, 21.212], [-4.846, 0.13, 22.985], [-4.082, 4.1, 23.003], [-3.325, 1.936, 23.003], [-7.14, 0.491, 22.975], [-6.38, 4.463, 22.983], [-5.61, 2.289, 22.996], [-9.436, 0.867, 22.988], [-8.673, 4.828, 22.993], [-7.908, 2.666, 22.998], [-11.736, 1.229, 23.009], [-10.97, 5.198, 22.997], [-10.204, 3.032, 23.016], [-1.019, 1.58, 22.996], [-0.252, 5.55, 22.99], [-12.494, 3.396, 23.007], [-2.554, 5.903, 22.979], [-1.787, 3.746, 22.996]]}}, {"contact_face": "(0001)", "contact_strains_percent": [4.2, -4.2], "area_angstrom2": 106.4, "formula": "Be192Ga48Sb48", "electron_barrier_eV": -0.03, "hole_barrier_eV": 0.56, "interface_energy_J_per_m2": 1.64, "k_mesh": [4, 2, 1], "largest_force_eV_per_angstrom": 0.058, "relaxation_settled": true, "thickest_mixed_layer_angstrom": 0.0, "contact_atoms": 192, "contact_atoms_over_3.6_angstrom_from_the_semiconductors": 144, "structure_from_the_learned_potential": {"lattice_angstrom": [[8.672, 0.0, 0.0], [0.0, 12.264, 0.0], [2.158, 5.85, 40.686]], "species": ["Be", "Be", "Be", "Be", "Be", "Be", "Be", "Be", "Be", "Be", "Be", "Be", "Be", "Be", "Be", "Be", "Be", "Be", "Be", "Be", "Be", "Be", "Be", "Be", "Be", "Be", "Be", "Be", "Be", "Be", "Be", "Be", "Be", "Be", "Be", "Be", "Be", "Be", "Be", "Be", "Be", "Be", "Be", "Be", "Be", "Be", "Be", "Be", "Ga", "Ga", "Ga", "Ga", "Sb", "Sb", "Sb", "Sb", "Sb", "Sb", "Sb", "Sb", "Ga", "Ga", "Ga", "Ga", "Ga", "Ga", "Ga", "Ga", "Sb", "Sb", "Sb", "Sb", "Sb", "Sb", "Sb", "Sb", "Ga", "Ga", "Ga", "Ga", "Sb", "Sb", "Sb", "Sb", "Ga", "Ga", "Ga", "Ga", "Sb", "Sb", "Sb", "Sb", "Ga", "Ga", "Ga", "Ga", "Sb", "Sb", "Sb", "Sb", "Ga", "Ga", "Ga", "Ga", "Sb", "Sb", "Sb", "Sb", "Ga", "Ga", "Ga", "Ga", "Sb", "Sb", "Sb", "Sb", "Ga", "Ga", "Ga", "Ga", "Ga", "Ga", "Sb", "Ga", "Ga", "Sb", "Sb", "Sb", "Ga", "Ga", "Ga", "Ga", "Sb", "Sb", "Sb", "Sb", "Sb", "Sb", "Sb", "Sb", "Ga", "Ga", "Ga", "Ga", "Be", "Be", "Be", "Be", "Be", "Be", "Be", "Be", "Be", "Be", "Be", "Be", "Be", "Be", "Be", "Be", "Be", "Be", "Be", "Be", "Be", "Be", "Be", "Be", "Be", "Be", "Be", "Be", "Be", "Be", "Be", "Be", "Be", "Be", "Be", "Be", "Be", "Be", "Be", "Be", "Be", "Be", "Be", "Be", "Be", "Be", "Be", "Be", "Be", "Be", "Be", "Be", "Be", "Be", "Be", "Be", "Be", "Be", "Be", "Be", "Be", "Be", "Be", "Be", "Be", "Be", "Be", "Be", "Be", "Be", "Be", "Be", "Be", "Be", "Be", "Be", "Be", "Be", "Be", "Be", "Be", "Be", "Be", "Be", "Be", "Be", "Be", "Be", "Be", "Be", "Be", "Be", "Be", "Be", "Be", "Be", "Be", "Be", "Be", "Be", "Be", "Be", "Be", "Be", "Be", "Be", "Be", "Be", "Be", "Be", "Be", "Be", "Be", "Be", "Be", "Be", "Be", "Be", "Be", "Be", "Be", "Be", "Be", "Be", "Be", "Be", "Be", "Be", "Be", "Be", "Be", "Be", "Be", "Be", "Be", "Be", "Be", "Be", "Be", "Be", "Be", "Be", "Be", "Be"], "cartesian_positions_angstrom": [[0.528, 12.142, -15.91], [4.864, 12.142, -15.91], [3.819, 6.01, -15.911], [8.155, 6.01, -15.911], [4.898, 4.002, -15.902], [0.562, 4.002, -15.902], [3.787, 10.134, -15.902], [8.123, 10.134, -15.902], [5.954, 10.113, -15.876], [1.618, 10.113, -15.876], [7.066, 3.981, -15.876], [2.73, 3.981, -15.876], [2.722, 8.078, -15.868], [7.058, 8.078, -15.868], [5.962, 1.946, -15.866], [1.626, 1.946, -15.866], [8.129, 1.94, -15.866], [3.793, 1.94, -15.866], [4.892, 8.071, -15.865], [0.556, 8.071, -15.865], [5.987, 6.018, -15.862], [1.651, 6.018, -15.862], [7.033, 12.151, -15.862], [2.697, 12.151, -15.862], [3.814, 8.841, -14.115], [8.151, 8.841, -14.115], [0.537, 2.708, -14.113], [4.874, 2.708, -14.113], [8.095, 0.609, -14.101], [3.758, 0.609, -14.101], [4.926, 6.739, -14.098], [0.59, 6.739, -14.098], [7.048, 10.816, -14.081], [2.712, 10.816, -14.081], [1.641, 4.685, -14.081], [5.977, 4.685, -14.081], [1.584, 0.59, -14.069], [2.764, 6.723, -14.073], [5.92, 0.59, -14.069], [7.1, 6.723, -14.073], [0.525, 10.828, -14.064], [4.861, 10.828, -14.064], [8.163, 4.696, -14.063], [3.827, 4.696, -14.063], [5.985, 8.813, -14.026], [1.649, 8.813, -14.026], [7.04, 2.683, -14.025], [2.703, 2.683, -14.025], [0.348, 12.104, -11.994], [3.992, 5.977, -11.991], [8.328, 5.977, -11.991], [4.684, 12.104, -11.994], [6.853, 1.487, -11.837], [2.517, 1.486, -11.836], [6.167, 7.623, -11.837], [1.831, 7.623, -11.837], [4.28, 4.583, -9.77], [8.616, 4.583, -9.77], [0.064, 10.716, -9.768], [4.4, 10.716, -9.768], [2.128, 3.085, -9.718], [6.464, 3.085, -9.718], [6.552, 9.218, -9.714], [2.216, 9.217, -9.714], [0.017, 6.13, -7.591], [4.353, 6.13, -7.591], [4.323, 12.265, -7.59], [8.659, 12.264, -7.59], [2.149, 1.522, -7.588], [6.527, 7.653, -7.587], [6.485, 1.522, -7.588], [2.191, 7.652, -7.587], [0.0, 10.731, -5.42], [0.0, 4.599, -5.42], [4.336, 10.731, -5.42], [4.336, 4.599, -5.42], [2.168, 3.066, -5.42], [2.168, 9.198, -5.42], [6.504, 3.066, -5.42], [6.504, 9.198, -5.42], [2.168, 1.533, -3.252], [2.168, 7.665, -3.252], [6.504, 1.533, -3.252], [6.504, 7.665, -3.252], [4.336, 6.132, -3.252], [4.336, 0.0, -3.252], [0.0, 6.132, -3.252], [0.0, 0.0, -3.252], [4.336, 4.599, -1.084], [4.336, 10.731, -1.084], [0.0, 4.599, -1.084], [0.0, 10.731, -1.084], [6.504, 9.198, -1.084], [6.504, 3.066, -1.084], [2.168, 9.198, -1.084], [2.168, 3.066, -1.084], [6.504, 7.665, 1.084], [6.504, 1.533, 1.084], [2.168, 7.665, 1.084], [2.168, 1.533, 1.084], [0.0, 0.0, 1.084], [0.0, 6.132, 1.084], [4.336, 0.0, 1.084], [4.336, 6.132, 1.084], [0.0, 10.731, 3.252], [0.0, 4.599, 3.252], [4.336, 10.731, 3.252], [4.336, 4.599, 3.252], [2.168, 3.066, 3.252], [2.168, 9.198, 3.252], [6.504, 3.066, 3.252], [6.504, 9.198, 3.252], [2.168, 1.533, 5.42], [2.168, 7.665, 5.42], [6.504, 1.533, 5.42], [6.504, 7.665, 5.42], [4.336, 6.132, 5.42], [4.336, 0.0, 5.42], [0.0, 6.132, 5.42], [0.0, 0.0, 5.42], [6.483, 3.066, 7.586], [2.147, 3.066, 7.587], [4.356, 10.717, 7.59], [2.183, 9.196, 7.588], [6.519, 9.196, 7.588], [0.02, 10.718, 7.59], [4.309, 4.587, 7.591], [8.645, 4.587, 7.591], [4.372, 0.022, 9.715], [0.035, 0.022, 9.715], [8.633, 6.154, 9.718], [4.297, 6.154, 9.718], [6.555, 1.521, 9.766], [2.22, 1.52, 9.766], [2.111, 7.652, 9.769], [6.448, 7.652, 9.769], [8.29, 10.701, 11.852], [0.378, 4.564, 11.853], [3.954, 10.701, 11.853], [4.714, 4.564, 11.852], [6.135, 9.047, 11.995], [1.799, 9.046, 11.995], [6.866, 2.909, 11.996], [2.529, 2.909, 11.996], [0.523, 5.817, 14.037], [4.859, 5.817, 14.036], [8.148, 11.95, 14.037], [3.812, 11.95, 14.037], [8.068, 3.698, 14.051], [3.732, 3.698, 14.051], [0.598, 9.831, 14.052], [4.934, 9.831, 14.052], [5.983, 7.811, 14.06], [1.647, 7.811, 14.06], [7.026, 1.679, 14.062], [2.69, 1.679, 14.062], [7.035, 5.807, 14.094], [2.699, 5.807, 14.094], [1.636, 11.94, 14.094], [5.972, 11.94, 14.094], [7.075, 9.831, 14.1], [2.738, 9.831, 14.1], [1.593, 3.702, 14.102], [0.537, 1.667, 14.099], [5.929, 3.702, 14.102], [4.873, 1.667, 14.099], [8.136, 7.796, 14.1], [3.799, 7.796, 14.1], [1.64, 10.586, 15.857], [2.692, 4.454, 15.857], [7.028, 4.454, 15.857], [5.976, 10.586, 15.857], [0.548, 8.534, 15.878], [4.884, 8.534, 15.878], [8.12, 2.402, 15.88], [3.784, 2.402, 15.88], [7.055, 0.364, 15.882], [2.719, 0.364, 15.882], [1.612, 6.496, 15.883], [5.948, 6.496, 15.883], [3.81, 10.59, 15.884], [8.146, 10.59, 15.884], [0.521, 4.458, 15.884], [4.857, 4.458, 15.884], [8.114, 6.484, 15.887], [3.778, 6.484, 15.887], [0.553, 0.353, 15.887], [4.889, 0.353, 15.887], [1.62, 2.388, 15.894], [5.956, 2.388, 15.894], [7.047, 8.52, 15.896], [2.711, 8.52, 15.896], [1.627, 11.879, 17.671], [2.702, 1.66, 17.682], [1.629, 7.792, 17.682], [2.716, 9.838, 17.664], [3.796, 11.883, 17.67], [4.872, 1.659, 17.676], [1.616, 3.705, 17.664], [2.704, 5.746, 17.671], [3.795, 7.791, 17.676], [4.884, 9.836, 17.659], [5.963, 11.879, 17.671], [7.038, 1.66, 17.682], [3.783, 3.704, 17.66], [4.871, 5.751, 17.67], [5.965, 7.792, 17.682], [7.052, 9.838, 17.664], [8.132, 11.883, 17.67], [0.536, 1.659, 17.676], [5.952, 3.705, 17.664], [7.04, 5.746, 17.671], [8.131, 7.791, 17.676], [0.548, 9.836, 17.659], [8.119, 3.704, 17.66], [0.535, 5.751, 17.67], [2.712, 0.357, 19.453], [3.791, 2.402, 19.453], [2.708, 8.534, 19.456], [3.797, 10.578, 19.449], [4.88, 0.357, 19.456], [5.959, 2.402, 19.456], [2.704, 4.444, 19.444], [3.788, 6.49, 19.456], [4.876, 8.534, 19.453], [5.964, 10.576, 19.444], [7.048, 0.357, 19.453], [8.127, 2.402, 19.453], [4.871, 4.446, 19.449], [5.955, 6.489, 19.453], [7.044, 8.534, 19.456], [8.133, 10.578, 19.449], [0.544, 0.357, 19.456], [1.623, 2.402, 19.456], [7.04, 4.444, 19.444], [8.124, 6.49, 19.456], [0.54, 8.534, 19.453], [1.628, 10.576, 19.444], [0.535, 4.446, 19.449], [1.619, 6.489, 19.453], [1.628, 11.879, 21.231], [2.708, 1.659, 21.238], [1.622, 7.791, 21.238], [2.711, 9.835, 21.226], [3.796, 11.88, 21.238], [4.876, 1.658, 21.236], [1.619, 3.703, 21.226], [2.702, 5.746, 21.231], [3.79, 7.79, 21.236], [4.879, 9.833, 21.232], [5.965, 11.879, 21.231], [7.044, 1.659, 21.238], [3.787, 3.701, 21.232], [4.87, 5.748, 21.238], [5.958, 7.791, 21.238], [7.047, 9.835, 21.226], [8.132, 11.88, 21.238], [0.54, 1.658, 21.236], [5.955, 3.703, 21.226], [7.038, 5.746, 21.231], [8.126, 7.79, 21.236], [0.543, 9.833, 21.232], [8.123, 3.701, 21.232], [0.534, 5.748, 21.238], [2.717, 0.358, 23.019], [3.797, 2.4, 23.02], [2.702, 8.533, 23.016], [3.795, 10.578, 23.01], [4.884, 0.355, 23.024], [5.963, 2.401, 23.016], [2.701, 4.44, 23.001], [3.782, 6.488, 23.024], [4.869, 8.532, 23.02], [5.964, 10.572, 23.0], [7.053, 0.358, 23.019], [8.133, 2.4, 23.02], [4.87, 4.446, 23.01], [5.949, 6.49, 23.02], [7.038, 8.533, 23.016], [8.131, 10.578, 23.01], [0.548, 0.355, 23.024], [1.627, 2.401, 23.016], [7.037, 4.44, 23.001], [8.118, 6.488, 23.024], [0.532, 8.532, 23.02], [1.628, 10.572, 23.0], [0.534, 4.446, 23.01], [1.613, 6.49, 23.02]]}, "structure_relaxed_in_r2scan": {"lattice_angstrom": [[8.672, 0.0, 0.0], [0.0, 12.264, 0.0], [2.159, 5.855, 40.691]], "species": ["Be", "Be", "Be", "Be", "Be", "Be", "Be", "Be", "Be", "Be", "Be", "Be", "Be", "Be", "Be", "Be", "Be", "Be", "Be", "Be", "Be", "Be", "Be", "Be", "Be", "Be", "Be", "Be", "Be", "Be", "Be", "Be", "Be", "Be", "Be", "Be", "Be", "Be", "Be", "Be", "Be", "Be", "Be", "Be", "Be", "Be", "Be", "Be", "Ga", "Ga", "Ga", "Ga", "Sb", "Sb", "Sb", "Sb", "Sb", "Sb", "Sb", "Sb", "Ga", "Ga", "Ga", "Ga", "Ga", "Ga", "Ga", "Ga", "Sb", "Sb", "Sb", "Sb", "Sb", "Sb", "Sb", "Sb", "Ga", "Ga", "Ga", "Ga", "Sb", "Sb", "Sb", "Sb", "Ga", "Ga", "Ga", "Ga", "Sb", "Sb", "Sb", "Sb", "Ga", "Ga", "Ga", "Ga", "Sb", "Sb", "Sb", "Sb", "Ga", "Ga", "Ga", "Ga", "Sb", "Sb", "Sb", "Sb", "Ga", "Ga", "Ga", "Ga", "Sb", "Sb", "Sb", "Sb", "Ga", "Ga", "Ga", "Ga", "Ga", "Ga", "Sb", "Ga", "Ga", "Sb", "Sb", "Sb", "Ga", "Ga", "Ga", "Ga", "Sb", "Sb", "Sb", "Sb", "Sb", "Sb", "Sb", "Sb", "Ga", "Ga", "Ga", "Ga", "Be", "Be", "Be", "Be", "Be", "Be", "Be", "Be", "Be", "Be", "Be", "Be", "Be", "Be", "Be", "Be", "Be", "Be", "Be", "Be", "Be", "Be", "Be", "Be", "Be", "Be", "Be", "Be", "Be", "Be", "Be", "Be", "Be", "Be", "Be", "Be", "Be", "Be", "Be", "Be", "Be", "Be", "Be", "Be", "Be", "Be", "Be", "Be", "Be", "Be", "Be", "Be", "Be", "Be", "Be", "Be", "Be", "Be", "Be", "Be", "Be", "Be", "Be", "Be", "Be", "Be", "Be", "Be", "Be", "Be", "Be", "Be", "Be", "Be", "Be", "Be", "Be", "Be", "Be", "Be", "Be", "Be", "Be", "Be", "Be", "Be", "Be", "Be", "Be", "Be", "Be", "Be", "Be", "Be", "Be", "Be", "Be", "Be", "Be", "Be", "Be", "Be", "Be", "Be", "Be", "Be", "Be", "Be", "Be", "Be", "Be", "Be", "Be", "Be", "Be", "Be", "Be", "Be", "Be", "Be", "Be", "Be", "Be", "Be", "Be", "Be", "Be", "Be", "Be", "Be", "Be", "Be", "Be", "Be", "Be", "Be", "Be", "Be", "Be", "Be", "Be", "Be", "Be", "Be"], "cartesian_positions_angstrom": [[0.531, 12.151, -15.907], [4.867, 12.151, -15.907], [3.814, 6.018, -15.906], [8.15, 6.018, -15.906], [4.903, 4.003, -15.893], [0.567, 4.003, -15.893], [3.779, 10.136, -15.893], [8.115, 10.136, -15.893], [5.957, 10.12, -15.867], [1.621, 10.12, -15.867], [7.061, 3.988, -15.866], [2.725, 3.988, -15.866], [2.718, 8.071, -15.856], [7.054, 8.071, -15.856], [5.964, 1.939, -15.855], [1.628, 1.939, -15.855], [8.136, 1.945, -15.865], [3.8, 1.945, -15.865], [4.882, 8.077, -15.864], [0.546, 8.077, -15.864], [5.984, 6.017, -15.875], [1.648, 6.017, -15.875], [7.034, 12.149, -15.875], [2.698, 12.149, -15.875], [3.809, 8.868, -14.118], [8.145, 8.868, -14.118], [0.537, 2.735, -14.117], [4.873, 2.735, -14.117], [8.093, 0.634, -14.1], [3.757, 0.634, -14.1], [4.924, 6.765, -14.098], [0.588, 6.765, -14.098], [7.033, 10.842, -14.071], [2.696, 10.842, -14.071], [1.65, 4.711, -14.072], [5.986, 4.711, -14.072], [1.59, 0.609, -14.078], [2.755, 6.741, -14.078], [5.926, 0.609, -14.078], [7.091, 6.741, -14.078], [0.526, 10.849, -14.039], [4.862, 10.849, -14.039], [8.157, 4.717, -14.038], [3.821, 4.717, -14.038], [5.972, 8.841, -13.998], [1.636, 8.841, -13.998], [7.047, 2.709, -13.998], [2.71, 2.709, -13.998], [0.408, 12.116, -11.988], [3.934, 5.986, -11.987], [8.27, 5.986, -11.987], [4.744, 12.116, -11.988], [6.901, 1.466, -11.787], [2.565, 1.465, -11.787], [6.114, 7.597, -11.787], [1.778, 7.597, -11.787], [4.276, 4.582, -9.771], [8.612, 4.582, -9.771], [0.061, 10.714, -9.771], [4.396, 10.714, -9.771], [2.126, 3.096, -9.709], [6.462, 3.096, -9.709], [6.547, 9.229, -9.707], [2.211, 9.228, -9.707], [0.012, 6.126, -7.602], [4.348, 6.126, -7.602], [4.326, 12.259, -7.601], [8.662, 12.259, -7.601], [2.152, 1.521, -7.58], [6.522, 7.652, -7.58], [6.488, 1.521, -7.58], [2.186, 7.652, -7.58], [0.0, 10.731, -5.42], [0.0, 4.599, -5.42], [4.336, 10.731, -5.42], [4.336, 4.599, -5.42], [2.168, 3.066, -5.42], [2.168, 9.198, -5.42], [6.504, 3.066, -5.42], [6.504, 9.198, -5.42], [2.168, 1.533, -3.252], [2.168, 7.665, -3.252], [6.504, 1.533, -3.252], [6.504, 7.665, -3.252], [4.336, 6.132, -3.252], [4.336, 0.0, -3.252], [0.0, 6.132, -3.252], [0.0, 0.0, -3.252], [4.336, 4.599, -1.084], [4.336, 10.731, -1.084], [0.0, 4.599, -1.084], [0.0, 10.731, -1.084], [6.504, 9.198, -1.084], [6.504, 3.066, -1.084], [2.168, 9.198, -1.084], [2.168, 3.066, -1.084], [6.504, 7.665, 1.084], [6.504, 1.533, 1.084], [2.168, 7.665, 1.084], [2.168, 1.533, 1.084], [0.0, 0.0, 1.084], [0.0, 6.132, 1.084], [4.336, 0.0, 1.084], [4.336, 6.132, 1.084], [0.0, 10.731, 3.252], [0.0, 4.599, 3.252], [4.336, 10.731, 3.252], [4.336, 4.599, 3.252], [2.168, 3.066, 3.252], [2.168, 9.198, 3.252], [6.504, 3.066, 3.252], [6.504, 9.198, 3.252], [2.168, 1.533, 5.42], [2.168, 7.665, 5.42], [6.504, 1.533, 5.42], [6.504, 7.665, 5.42], [4.336, 6.132, 5.42], [4.336, 0.0, 5.42], [0.0, 6.132, 5.42], [0.0, 0.0, 5.42], [6.489, 3.06, 7.602], [2.153, 3.06, 7.602], [4.354, 10.719, 7.582], [2.181, 9.191, 7.603], [6.517, 9.191, 7.603], [0.018, 10.719, 7.582], [4.315, 4.587, 7.582], [8.651, 4.587, 7.582], [4.376, 0.03, 9.71], [0.04, 0.03, 9.71], [8.629, 6.161, 9.712], [4.293, 6.162, 9.712], [6.562, 1.517, 9.772], [2.226, 1.516, 9.772], [2.107, 7.648, 9.774], [6.443, 7.648, 9.774], [8.261, 10.67, 11.793], [0.405, 4.537, 11.794], [3.925, 10.67, 11.793], [4.741, 4.537, 11.794], [6.082, 9.056, 11.988], [1.746, 9.056, 11.988], [6.919, 2.923, 11.987], [2.583, 2.923, 11.987], [0.527, 5.797, 13.995], [4.863, 5.797, 13.995], [8.14, 11.93, 13.995], [3.804, 11.93, 13.995], [8.075, 3.674, 14.071], [3.739, 3.674, 14.071], [0.591, 9.806, 14.071], [4.927, 9.806, 14.071], [5.973, 7.798, 14.039], [1.637, 7.798, 14.039], [7.03, 1.666, 14.039], [2.694, 1.666, 14.039], [7.032, 5.787, 14.086], [2.696, 5.787, 14.086], [1.634, 11.919, 14.085], [5.97, 11.919, 14.085], [7.074, 9.824, 14.098], [2.737, 9.824, 14.098], [1.593, 3.693, 14.098], [0.521, 1.638, 14.105], [5.929, 3.693, 14.098], [4.857, 1.638, 14.105], [8.147, 7.771, 14.104], [3.811, 7.771, 14.104], [1.64, 10.59, 15.865], [2.69, 4.458, 15.865], [7.026, 4.458, 15.865], [5.976, 10.59, 15.865], [0.542, 8.53, 15.888], [4.879, 8.53, 15.888], [8.124, 2.398, 15.887], [3.788, 2.398, 15.887], [7.049, 0.37, 15.865], [2.713, 0.37, 15.865], [1.617, 6.502, 15.865], [5.953, 6.502, 15.865], [3.807, 10.587, 15.87], [8.143, 10.587, 15.87], [0.523, 4.455, 15.87], [4.859, 4.455, 15.87], [8.109, 6.488, 15.876], [3.773, 6.488, 15.876], [0.557, 0.356, 15.876], [4.893, 0.356, 15.876], [1.618, 2.399, 15.884], [5.954, 2.399, 15.884], [7.048, 8.531, 15.884], [2.712, 8.531, 15.884], [1.626, 11.885, 17.668], [2.704, 1.664, 17.666], [1.626, 7.796, 17.666], [2.714, 9.841, 17.658], [3.795, 11.89, 17.652], [4.87, 1.659, 17.677], [1.616, 3.708, 17.658], [2.703, 5.753, 17.669], [3.796, 7.791, 17.677], [4.884, 9.831, 17.655], [5.962, 11.885, 17.668], [7.04, 1.664, 17.666], [3.782, 3.699, 17.655], [4.872, 5.758, 17.652], [5.962, 7.796, 17.666], [7.05, 9.841, 17.658], [8.131, 11.89, 17.652], [0.534, 1.659, 17.677], [5.952, 3.708, 17.658], [7.039, 5.753, 17.669], [8.132, 7.791, 17.677], [0.548, 9.831, 17.655], [8.118, 3.699, 17.655], [0.536, 5.758, 17.652], [2.71, 0.367, 19.451], [3.791, 2.404, 19.46], [2.707, 8.537, 19.451], [3.794, 10.581, 19.445], [4.881, 0.36, 19.456], [5.958, 2.405, 19.45], [2.702, 4.449, 19.445], [3.785, 6.493, 19.457], [4.875, 8.536, 19.46], [5.964, 10.581, 19.445], [7.046, 0.367, 19.451], [8.127, 2.404, 19.46], [4.872, 4.448, 19.445], [5.956, 6.498, 19.451], [7.043, 8.537, 19.451], [8.13, 10.581, 19.445], [0.545, 0.36, 19.456], [1.622, 2.405, 19.45], [7.038, 4.449, 19.445], [8.121, 6.493, 19.457], [0.538, 8.536, 19.46], [1.628, 10.582, 19.445], [0.536, 4.448, 19.445], [1.62, 6.498, 19.451], [1.627, 11.884, 21.234], [2.706, 1.664, 21.241], [1.623, 7.796, 21.24], [2.712, 9.841, 21.229], [3.796, 11.884, 21.236], [4.875, 1.662, 21.246], [1.617, 3.709, 21.229], [2.702, 5.752, 21.234], [3.79, 7.794, 21.247], [4.877, 9.835, 21.236], [5.963, 11.884, 21.234], [7.042, 1.664, 21.241], [3.788, 3.703, 21.236], [4.869, 5.752, 21.236], [5.959, 7.796, 21.24], [7.048, 9.841, 21.229], [8.132, 11.884, 21.236], [0.539, 1.662, 21.246], [5.954, 3.709, 21.229], [7.038, 5.752, 21.234], [8.126, 7.794, 21.247], [0.541, 9.835, 21.236], [8.124, 3.703, 21.236], [0.533, 5.752, 21.236], [2.715, 0.368, 23.026], [3.792, 2.406, 23.044], [2.703, 8.543, 23.02], [3.794, 10.582, 23.014], [4.881, 0.359, 23.035], [5.962, 2.411, 23.02], [2.702, 4.445, 23.017], [3.783, 6.491, 23.035], [4.872, 8.538, 23.044], [5.963, 10.577, 23.017], [7.051, 0.368, 23.026], [8.128, 2.406, 23.044], [4.871, 4.45, 23.015], [5.949, 6.5, 23.026], [7.039, 8.543, 23.02], [8.13, 10.582, 23.014], [0.545, 0.359, 23.035], [1.626, 2.411, 23.02], [7.038, 4.445, 23.017], [8.119, 6.491, 23.035], [0.536, 8.538, 23.044], [1.627, 10.577, 23.017], [0.535, 4.45, 23.015], [1.613, 6.5, 23.026]]}}, {"contact_face": "(10-11)", "contact_strains_percent": [0.3, -4.0], "area_angstrom2": 106.4, "formula": "Be192Ga49Sb47", "electron_barrier_eV": 0.1, "hole_barrier_eV": 0.44, "interface_energy_J_per_m2": 1.68, "rough_electron_barriers_at_the_semiconductors_upper_and_lower_faces_from_the_field_in_its_middle_eV": [0.18, 0.03], "k_mesh": [4, 4, 1], "largest_force_eV_per_angstrom": 0.051, "relaxation_settled": true, "thickest_mixed_layer_angstrom": 0.0, "contact_atoms": 192, "contact_atoms_over_3.6_angstrom_from_the_semiconductors": 142, "structure_from_the_learned_potential": {"lattice_angstrom": [[8.672, 6.132, 0.0], [-8.672, 6.132, 0.0], [-5.468, 1.611, 40.135]], "species": ["Be", "Be", "Be", "Be", "Be", "Be", "Be", "Be", "Be", "Be", "Be", "Be", "Be", "Be", "Be", "Be", "Be", "Be", "Be", "Be", "Be", "Be", "Be", "Be", "Be", "Be", "Be", "Be", "Be", "Be", "Be", "Be", "Be", "Be", "Be", "Be", "Be", "Be", "Be", "Be", "Be", "Be", "Be", "Be", "Be", "Be", "Be", "Be", "Ga", "Ga", "Ga", "Ga", "Sb", "Sb", "Sb", "Sb", "Sb", "Sb", "Ga", "Sb", "Ga", "Sb", "Ga", "Ga", "Sb", "Ga", "Sb", "Ga", "Ga", "Sb", "Ga", "Sb", "Sb", "Sb", "Sb", "Sb", "Ga", "Ga", "Ga", "Ga", "Sb", "Sb", "Sb", "Sb", "Ga", "Ga", "Ga", "Ga", "Sb", "Sb", "Sb", "Sb", "Ga", "Ga", "Ga", "Ga", "Sb", "Sb", "Sb", "Sb", "Ga", "Ga", "Ga", "Ga", "Sb", "Sb", "Sb", "Sb", "Ga", "Ga", "Ga", "Ga", "Sb", "Sb", "Sb", "Sb", "Ga", "Ga", "Ga", "Ga", "Ga", "Sb", "Ga", "Sb", "Sb", "Ga", "Sb", "Ga", "Ga", "Ga", "Sb", "Sb", "Ga", "Sb", "Sb", "Ga", "Sb", "Sb", "Sb", "Ga", "Ga", "Ga", "Ga", "Ga", "Be", "Be", "Be", "Be", "Be", "Be", "Be", "Be", "Be", "Be", "Be", "Be", "Be", "Be", "Be", "Be", "Be", "Be", "Be", "Be", "Be", "Be", "Be", "Be", "Be", "Be", "Be", "Be", "Be", "Be", "Be", "Be", "Be", "Be", "Be", "Be", "Be", "Be", "Be", "Be", "Be", "Be", "Be", "Be", "Be", "Be", "Be", "Be", "Be", "Be", "Be", "Be", "Be", "Be", "Be", "Be", "Be", "Be", "Be", "Be", "Be", "Be", "Be", "Be", "Be", "Be", "Be", "Be", "Be", "Be", "Be", "Be", "Be", "Be", "Be", "Be", "Be", "Be", "Be", "Be", "Be", "Be", "Be", "Be", "Be", "Be", "Be", "Be", "Be", "Be", "Be", "Be", "Be", "Be", "Be", "Be", "Be", "Be", "Be", "Be", "Be", "Be", "Be", "Be", "Be", "Be", "Be", "Be", "Be", "Be", "Be", "Be", "Be", "Be", "Be", "Be", "Be", "Be", "Be", "Be", "Be", "Be", "Be", "Be", "Be", "Be", "Be", "Be", "Be", "Be", "Be", "Be", "Be", "Be", "Be", "Be", "Be", "Be", "Be", "Be", "Be", "Be", "Be", "Be"], "cartesian_positions_angstrom": [[-5.729, 5.189, -16.004], [0.797, 2.642, -15.992], [0.758, 10.82, -15.986], [-1.394, 10.303, -15.975], [-3.566, 5.69, -15.98], [5.108, 3.676, -15.961], [2.951, 3.169, -15.956], [0.776, 6.736, -15.953], [-1.39, 2.128, -15.951], [5.135, 7.764, -15.945], [2.944, 7.254, -15.939], [-1.382, 6.214, -15.94], [0.156, 4.684, -15.704], [4.497, 5.704, -15.687], [-2.019, 8.281, -15.67], [-6.337, 7.249, -15.668], [0.179, 0.605, -15.658], [2.315, 9.307, -15.641], [2.327, 5.226, -15.634], [-4.186, 3.691, -15.629], [6.666, 6.223, -15.628], [-4.17, 7.766, -15.63], [-2.009, 4.172, -15.618], [0.137, 8.8, -15.599], [-4.91, 6.284, -14.322], [-7.065, 5.756, -14.292], [-0.55, 11.378, -14.272], [1.612, 3.794, -14.275], [-0.493, 3.249, -14.266], [-2.756, 6.807, -14.262], [5.943, 4.781, -14.257], [3.783, 8.387, -14.248], [1.611, 7.896, -14.228], [-0.596, 7.352, -14.212], [3.797, 4.317, -14.165], [-2.686, 2.732, -14.15], [0.899, 5.808, -14.021], [5.278, 6.838, -13.989], [-3.391, 4.804, -13.969], [3.16, 2.289, -13.978], [-1.11, 1.205, -13.974], [-5.555, 4.31, -13.976], [-1.202, 5.292, -13.97], [1.019, 1.774, -13.966], [3.1, 6.352, -13.952], [-3.37, 8.912, -13.928], [0.96, 9.936, -13.916], [-1.23, 9.403, -13.898], [0.082, 12.148, -12.173], [4.331, 5.75, -12.05], [-4.14, 5.978, -12.036], [-0.127, 5.996, -11.918], [-2.09, 7.888, -11.921], [2.113, 7.487, -11.848], [6.384, 7.608, -11.855], [-6.349, 7.546, -11.83], [0.029, 10.788, -9.843], [-4.306, 4.598, -9.776], [2.18, 9.238, -9.786], [-0.032, 4.541, -9.738], [2.156, 3.052, -9.74], [4.318, 4.561, -9.719], [-2.133, 9.29, -9.678], [-2.198, 3.06, -9.67], [2.156, 7.687, -7.615], [0.03, 12.248, -7.603], [-2.152, 7.664, -7.593], [-4.328, 6.141, -7.59], [0.006, 6.128, -7.587], [-6.498, 7.663, -7.58], [4.311, 6.152, -7.576], [6.511, 7.619, -7.566], [-4.336, 4.599, -5.42], [0.0, 10.731, -5.42], [0.0, 4.599, -5.42], [4.336, 4.599, -5.42], [-2.168, 9.198, -5.42], [2.168, 3.066, -5.42], [2.168, 9.198, -5.42], [-2.168, 3.066, -5.42], [-2.168, 7.665, -3.252], [2.168, 1.533, -3.252], [2.168, 7.665, -3.252], [-2.168, 1.533, -3.252], [0.0, 0.0, -3.252], [4.336, 6.132, -3.252], [-4.336, 6.132, -3.252], [0.0, 6.132, -3.252], [0.0, 10.731, -1.084], [4.336, 4.599, -1.084], [-4.336, 4.599, -1.084], [0.0, 4.599, -1.084], [2.168, 3.066, -1.084], [-2.168, 3.066, -1.084], [-2.168, 9.198, -1.084], [2.168, 9.198, -1.084], [2.168, 1.533, 1.084], [-2.168, 1.533, 1.084], [-2.168, 7.665, 1.084], [2.168, 7.665, 1.084], [4.336, 6.132, 1.084], [0.0, 6.132, 1.084], [-8.672, 6.132, 1.084], [-4.336, 6.132, 1.084], [4.336, 4.599, 3.252], [0.0, 4.599, 3.252], [0.0, 10.731, 3.252], [-4.336, 4.599, 3.252], [-2.168, 3.066, 3.252], [2.168, 9.198, 3.252], [2.168, 3.066, 3.252], [-2.168, 9.198, 3.252], [-2.168, 1.533, 5.42], [2.168, 7.665, 5.42], [2.168, 1.533, 5.42], [-2.168, 7.665, 5.42], [0.0, 6.132, 5.42], [-4.336, 6.132, 5.42], [4.336, 6.132, 5.42], [0.0, 0.0, 5.42], [-2.184, 3.129, 7.54], [0.041, 4.568, 7.572], [2.174, 9.209, 7.57], [4.333, 4.608, 7.586], [-0.011, 10.722, 7.594], [-2.191, 9.184, 7.611], [-4.362, 4.624, 7.626], [2.203, 3.017, 7.631], [0.033, 6.234, 9.618], [4.354, 6.259, 9.667], [-2.253, 7.502, 9.706], [-2.128, 1.594, 9.699], [0.019, 0.063, 9.71], [2.177, 7.745, 9.782], [-6.429, 7.601, 9.836], [-4.36, 5.862, 10.001], [4.529, 4.547, 11.682], [-0.222, 10.652, 11.782], [0.038, 4.756, 11.861], [-2.154, 3.04, 11.886], [2.249, 3.086, 11.95], [2.07, 9.236, 11.988], [-2.24, 8.731, 12.001], [-4.444, 4.51, 12.118], [-5.218, 6.626, 13.821], [-3.038, 7.169, 13.843], [3.365, 8.687, 13.85], [-0.93, 7.669, 13.867], [-3.171, 3.125, 13.872], [5.571, 5.123, 13.868], [7.775, 5.65, 13.877], [-7.38, 6.146, 13.882], [3.41, 4.578, 13.887], [-0.946, 3.566, 13.898], [1.263, 4.044, 13.9], [1.235, 8.135, 13.917], [0.595, 6.127, 14.052], [-1.605, 1.595, 14.097], [-3.707, 9.17, 14.132], [-5.863, 4.654, 14.153], [-1.564, 5.662, 14.164], [2.777, 6.673, 14.152], [0.636, 10.232, 14.164], [4.913, 7.206, 14.155], [2.738, 2.519, 14.166], [0.586, 2.036, 14.173], [-1.556, 9.724, 14.182], [-3.714, 5.193, 14.238], [6.384, 6.26, 15.518], [2.054, 5.209, 15.525], [-4.425, 7.748, 15.536], [-0.108, 8.796, 15.55], [-2.273, 4.21, 15.558], [-0.102, 0.612, 15.552], [4.219, 5.748, 15.569], [2.057, 9.306, 15.578], [-4.462, 3.694, 15.58], [-6.608, 7.252, 15.582], [-0.108, 4.717, 15.585], [-2.269, 8.275, 15.618], [3.604, 3.682, 15.848], [5.769, 4.204, 15.847], [-0.71, 6.756, 15.862], [-0.714, 10.864, 15.867], [-7.221, 5.229, 15.874], [-2.889, 2.173, 15.873], [1.446, 7.269, 15.879], [1.44, 3.166, 15.88], [-0.739, 2.666, 15.882], [3.597, 7.79, 15.887], [-2.888, 6.263, 15.904], [-5.054, 5.742, 15.906], [0.709, 1.741, 17.298], [-1.448, 5.328, 17.302], [-3.622, 4.814, 17.318], [2.881, 2.25, 17.305], [0.712, 5.836, 17.31], [-3.622, 8.901, 17.291], [2.877, 6.342, 17.285], [-1.457, 9.418, 17.296], [5.045, 6.857, 17.293], [0.717, 9.926, 17.297], [-1.459, 1.228, 17.3], [-5.792, 4.3, 17.313], [0.097, 3.801, 17.584], [-2.069, 7.385, 17.606], [-4.236, 6.868, 17.593], [2.265, 4.305, 17.574], [0.1, 7.888, 17.578], [4.429, 4.822, 17.579], [2.272, 8.398, 17.599], [6.597, 5.336, 17.569], [4.435, 8.916, 17.588], [0.098, 11.975, 17.591], [-2.07, 3.287, 17.581], [-6.406, 6.357, 17.598], [1.529, 2.889, 19.028], [-0.634, 6.469, 19.026], [-2.805, 5.956, 19.03], [3.695, 3.399, 19.024], [1.529, 6.975, 19.026], [-2.808, 10.044, 19.021], [3.7, 7.486, 19.019], [-0.641, 10.553, 19.025], [5.865, 7.997, 19.025], [1.528, 11.064, 19.028], [-0.641, 2.375, 19.024], [-4.973, 5.443, 19.034], [0.913, 4.939, 19.301], [-1.252, 8.521, 19.307], [-3.424, 8.008, 19.303], [3.081, 5.447, 19.291], [0.914, 9.027, 19.299], [5.249, 5.962, 19.297], [3.083, 9.539, 19.305], [7.416, 6.472, 19.297], [-3.421, 3.919, 19.306], [0.912, 0.853, 19.305], [-1.254, 4.427, 19.298], [-5.591, 7.497, 19.308], [2.344, 4.033, 20.753], [0.176, 7.612, 20.753], [-1.991, 7.1, 20.746], [4.51, 4.541, 20.747], [2.341, 8.118, 20.747], [6.678, 5.052, 20.747], [4.511, 8.629, 20.746], [0.175, 11.696, 20.753], [-1.993, 3.012, 20.752], [-6.33, 6.074, 20.746], [0.175, 3.519, 20.748], [-4.158, 6.59, 20.75], [1.726, 6.082, 21.02], [-0.439, 9.663, 21.031], [-2.608, 9.152, 21.03], [3.89, 6.593, 21.013], [1.727, 10.171, 21.025], [6.062, 7.105, 21.02], [-4.776, 4.552, 21.03], [-0.44, 1.486, 21.024], [-2.605, 5.064, 21.023], [1.728, 1.996, 21.029], [-0.442, 5.569, 21.019], [-4.773, 8.641, 21.028], [3.152, 5.173, 22.466], [0.989, 8.754, 22.478], [-1.175, 8.238, 22.466], [5.321, 5.675, 22.448], [3.16, 9.253, 22.458], [7.492, 6.193, 22.447], [-3.346, 3.64, 22.455], [-7.677, 6.702, 22.467], [-1.179, 4.151, 22.474], [-5.511, 7.213, 22.447], [0.988, 4.656, 22.458], [-3.341, 7.733, 22.476], [2.542, 7.224, 22.732], [0.374, 10.807, 22.756], [-1.794, 10.296, 22.773], [4.709, 7.735, 22.738], [-6.129, 5.178, 22.749], [-1.791, 2.113, 22.746], [-3.952, 5.697, 22.754], [0.381, 2.622, 22.752], [-1.783, 6.206, 22.726], [2.541, 3.136, 22.764], [0.374, 6.714, 22.747], [4.708, 3.651, 22.753]]}, "structure_relaxed_in_r2scan": {"lattice_angstrom": [[8.672, 6.132, 0.0], [-8.672, 6.132, 0.0], [-5.455, 1.59, 40.124]], "species": ["Be", "Be", "Be", "Be", "Be", "Be", "Be", "Be", "Be", "Be", "Be", "Be", "Be", "Be", "Be", "Be", "Be", "Be", "Be", "Be", "Be", "Be", "Be", "Be", "Be", "Be", "Be", "Be", "Be", "Be", "Be", "Be", "Be", "Be", "Be", "Be", "Be", "Be", "Be", "Be", "Be", "Be", "Be", "Be", "Be", "Be", "Be", "Be", "Ga", "Ga", "Ga", "Ga", "Sb", "Sb", "Sb", "Sb", "Sb", "Sb", "Ga", "Sb", "Ga", "Sb", "Ga", "Ga", "Sb", "Ga", "Sb", "Ga", "Ga", "Sb", "Ga", "Sb", "Sb", "Sb", "Sb", "Sb", "Ga", "Ga", "Ga", "Ga", "Sb", "Sb", "Sb", "Sb", "Ga", "Ga", "Ga", "Ga", "Sb", "Sb", "Sb", "Sb", "Ga", "Ga", "Ga", "Ga", "Sb", "Sb", "Sb", "Sb", "Ga", "Ga", "Ga", "Ga", "Sb", "Sb", "Sb", "Sb", "Ga", "Ga", "Ga", "Ga", "Sb", "Sb", "Sb", "Sb", "Ga", "Ga", "Ga", "Ga", "Ga", "Sb", "Ga", "Sb", "Sb", "Ga", "Sb", "Ga", "Ga", "Ga", "Sb", "Sb", "Ga", "Sb", "Sb", "Ga", "Sb", "Sb", "Sb", "Ga", "Ga", "Ga", "Ga", "Ga", "Be", "Be", "Be", "Be", "Be", "Be", "Be", "Be", "Be", "Be", "Be", "Be", "Be", "Be", "Be", "Be", "Be", "Be", "Be", "Be", "Be", "Be", "Be", "Be", "Be", "Be", "Be", "Be", "Be", "Be", "Be", "Be", "Be", "Be", "Be", "Be", "Be", "Be", "Be", "Be", "Be", "Be", "Be", "Be", "Be", "Be", "Be", "Be", "Be", "Be", "Be", "Be", "Be", "Be", "Be", "Be", "Be", "Be", "Be", "Be", "Be", "Be", "Be", "Be", "Be", "Be", "Be", "Be", "Be", "Be", "Be", "Be", "Be", "Be", "Be", "Be", "Be", "Be", "Be", "Be", "Be", "Be", "Be", "Be", "Be", "Be", "Be", "Be", "Be", "Be", "Be", "Be", "Be", "Be", "Be", "Be", "Be", "Be", "Be", "Be", "Be", "Be", "Be", "Be", "Be", "Be", "Be", "Be", "Be", "Be", "Be", "Be", "Be", "Be", "Be", "Be", "Be", "Be", "Be", "Be", "Be", "Be", "Be", "Be", "Be", "Be", "Be", "Be", "Be", "Be", "Be", "Be", "Be", "Be", "Be", "Be", "Be", "Be", "Be", "Be", "Be", "Be", "Be", "Be"], "cartesian_positions_angstrom": [[-5.727, 5.2, -16.0], [0.8, 2.645, -15.988], [0.772, 10.826, -15.975], [-1.389, 10.312, -15.972], [-3.559, 5.697, -15.984], [5.117, 3.682, -15.937], [2.946, 3.176, -15.948], [0.792, 6.75, -15.946], [-1.382, 2.134, -15.939], [5.138, 7.78, -15.937], [2.956, 7.265, -15.927], [-1.372, 6.218, -15.955], [0.181, 4.695, -15.67], [4.51, 5.713, -15.68], [-1.992, 8.289, -15.644], [-6.334, 7.266, -15.651], [0.188, 0.616, -15.662], [2.333, 9.318, -15.626], [2.349, 5.233, -15.636], [-4.18, 3.707, -15.616], [6.671, 6.238, -15.613], [-4.162, 7.774, -15.621], [-1.993, 4.175, -15.619], [0.148, 8.812, -15.579], [-4.897, 6.301, -14.324], [-7.057, 5.772, -14.292], [-0.539, 11.396, -14.276], [1.63, 3.8, -14.257], [-0.475, 3.241, -14.245], [-2.74, 6.801, -14.281], [5.97, 4.788, -14.241], [3.801, 8.408, -14.221], [1.631, 7.915, -14.189], [-0.579, 7.327, -14.248], [3.815, 4.325, -14.127], [-2.666, 2.758, -14.105], [0.933, 5.815, -13.997], [5.291, 6.852, -13.987], [-3.38, 4.814, -13.967], [3.184, 2.292, -13.965], [-1.095, 1.209, -13.947], [-5.559, 4.33, -13.967], [-1.209, 5.285, -13.962], [1.017, 1.776, -13.971], [3.113, 6.365, -13.97], [-3.363, 8.921, -13.905], [0.991, 9.969, -13.912], [-1.2, 9.412, -13.915], [0.075, 12.108, -12.168], [4.338, 5.714, -12.058], [-4.12, 5.943, -12.028], [-0.212, 6.053, -11.909], [-2.151, 7.9, -11.864], [2.106, 7.375, -11.796], [6.378, 7.536, -11.787], [-6.342, 7.492, -11.824], [0.022, 10.784, -9.824], [-4.332, 4.573, -9.76], [2.157, 9.213, -9.799], [-0.067, 4.523, -9.763], [2.135, 3.044, -9.766], [4.296, 4.555, -9.712], [-2.153, 9.313, -9.637], [-2.226, 3.048, -9.658], [2.144, 7.68, -7.611], [0.025, 12.252, -7.602], [-2.157, 7.653, -7.584], [-4.342, 6.138, -7.598], [-0.0, 6.105, -7.609], [-6.509, 7.671, -7.583], [4.298, 6.148, -7.584], [6.501, 7.611, -7.555], [-4.336, 4.599, -5.42], [0.0, 10.731, -5.42], [0.0, 4.599, -5.42], [4.336, 4.599, -5.42], [-2.168, 9.198, -5.42], [2.168, 3.066, -5.42], [2.168, 9.198, -5.42], [-2.168, 3.066, -5.42], [-2.168, 7.665, -3.252], [2.168, 1.533, -3.252], [2.168, 7.665, -3.252], [-2.168, 1.533, -3.252], [0.0, 0.0, -3.252], [4.336, 6.132, -3.252], [-4.336, 6.132, -3.252], [0.0, 6.132, -3.252], [0.0, 10.731, -1.084], [4.336, 4.599, -1.084], [-4.336, 4.599, -1.084], [0.0, 4.599, -1.084], [2.168, 3.066, -1.084], [-2.168, 3.066, -1.084], [-2.168, 9.198, -1.084], [2.168, 9.198, -1.084], [2.168, 1.533, 1.084], [-2.168, 1.533, 1.084], [-2.168, 7.665, 1.084], [2.168, 7.665, 1.084], [4.336, 6.132, 1.084], [0.0, 6.132, 1.084], [-8.672, 6.132, 1.084], [-4.336, 6.132, 1.084], [4.336, 4.599, 3.252], [0.0, 4.599, 3.252], [0.0, 10.731, 3.252], [-4.336, 4.599, 3.252], [-2.168, 3.066, 3.252], [2.168, 9.198, 3.252], [2.168, 3.066, 3.252], [-2.168, 9.198, 3.252], [-2.168, 1.533, 5.42], [2.168, 7.665, 5.42], [2.168, 1.533, 5.42], [-2.168, 7.665, 5.42], [0.0, 6.132, 5.42], [-4.336, 6.132, 5.42], [4.336, 6.132, 5.42], [0.0, 0.0, 5.42], [-2.186, 3.125, 7.548], [0.038, 4.567, 7.56], [2.182, 9.211, 7.572], [4.336, 4.611, 7.587], [0.001, 10.731, 7.602], [-2.181, 9.194, 7.613], [-4.359, 4.631, 7.619], [2.2, 3.024, 7.631], [0.036, 6.242, 9.589], [4.37, 6.264, 9.663], [-2.247, 7.498, 9.676], [-2.13, 1.605, 9.71], [0.025, 0.098, 9.709], [2.186, 7.733, 9.774], [-6.426, 7.634, 9.829], [-4.368, 5.884, 9.993], [4.561, 4.519, 11.658], [-0.172, 10.637, 11.757], [0.007, 4.768, 11.824], [-2.182, 3.108, 11.859], [2.235, 3.148, 11.924], [2.116, 9.25, 11.971], [-2.18, 8.733, 11.984], [-4.418, 4.509, 12.072], [-5.222, 6.621, 13.802], [-3.051, 7.171, 13.867], [3.366, 8.686, 13.865], [-0.933, 7.675, 13.862], [-3.173, 3.13, 13.868], [5.57, 5.145, 13.865], [7.769, 5.655, 13.867], [-7.364, 6.144, 13.892], [3.37, 4.576, 13.874], [-0.949, 3.555, 13.916], [1.232, 4.036, 13.901], [1.209, 8.147, 13.92], [0.58, 6.133, 14.041], [-1.63, 1.588, 14.062], [-3.733, 9.195, 14.145], [-5.856, 4.656, 14.145], [-1.583, 5.662, 14.15], [2.755, 6.683, 14.144], [0.63, 10.232, 14.176], [4.896, 7.23, 14.175], [2.699, 2.506, 14.137], [0.554, 2.027, 14.165], [-1.572, 9.743, 14.193], [-3.728, 5.195, 14.236], [6.37, 6.264, 15.527], [2.028, 5.212, 15.517], [-4.438, 7.749, 15.526], [-0.12, 8.806, 15.549], [-2.281, 4.212, 15.547], [-0.11, 0.609, 15.548], [4.195, 5.746, 15.544], [2.057, 9.306, 15.572], [-4.471, 3.692, 15.566], [-6.634, 7.259, 15.58], [-0.125, 4.72, 15.583], [-2.295, 8.285, 15.606], [3.581, 3.681, 15.858], [5.746, 4.212, 15.859], [-0.725, 6.762, 15.849], [-0.726, 10.868, 15.87], [-7.237, 5.226, 15.888], [-2.893, 2.174, 15.881], [1.439, 7.278, 15.879], [1.422, 3.165, 15.88], [-0.751, 2.664, 15.894], [3.578, 7.798, 15.896], [-2.905, 6.267, 15.908], [-5.069, 5.746, 15.893], [0.699, 1.746, 17.302], [-1.464, 5.331, 17.288], [-3.644, 4.816, 17.302], [2.86, 2.248, 17.291], [0.694, 5.845, 17.299], [-3.649, 8.906, 17.281], [2.861, 6.342, 17.278], [-1.47, 9.418, 17.283], [5.035, 6.854, 17.277], [0.698, 9.925, 17.29], [-1.484, 1.236, 17.307], [-5.809, 4.304, 17.304], [0.092, 3.805, 17.587], [-2.078, 7.395, 17.6], [-4.246, 6.867, 17.586], [2.257, 4.306, 17.564], [0.089, 7.895, 17.579], [4.421, 4.828, 17.576], [2.26, 8.394, 17.591], [6.589, 5.342, 17.566], [4.433, 8.921, 17.589], [0.094, 11.979, 17.58], [-2.078, 3.288, 17.587], [-6.405, 6.362, 17.596], [1.522, 2.892, 19.038], [-0.644, 6.468, 19.019], [-2.819, 5.955, 19.016], [3.695, 3.397, 19.025], [1.522, 6.973, 19.022], [-2.815, 10.04, 19.01], [3.685, 7.482, 19.015], [-0.646, 10.555, 19.028], [5.86, 7.998, 19.039], [1.521, 11.061, 19.023], [-0.646, 2.373, 19.023], [-4.984, 5.441, 19.032], [0.911, 4.941, 19.302], [-1.254, 8.519, 19.305], [-3.422, 8.009, 19.301], [3.077, 5.444, 19.28], [0.921, 9.027, 19.302], [5.251, 5.962, 19.289], [3.082, 9.54, 19.308], [7.418, 6.472, 19.292], [-3.421, 3.916, 19.291], [0.912, 0.855, 19.305], [-1.252, 4.434, 19.305], [-5.586, 7.495, 19.297], [2.347, 4.024, 20.752], [0.178, 7.603, 20.749], [-1.988, 7.091, 20.739], [4.513, 4.536, 20.751], [2.344, 8.115, 20.754], [6.68, 5.049, 20.74], [4.513, 8.623, 20.733], [0.174, 11.694, 20.75], [-1.999, 3.006, 20.751], [-6.327, 6.071, 20.744], [0.183, 3.515, 20.749], [-4.158, 6.585, 20.754], [1.742, 6.077, 21.02], [-0.431, 9.661, 21.033], [-2.595, 9.142, 21.023], [3.903, 6.591, 21.006], [1.734, 10.165, 21.015], [6.072, 7.102, 21.018], [-4.761, 4.551, 21.03], [-0.43, 1.482, 21.023], [-2.6, 5.059, 21.023], [1.742, 1.995, 21.037], [-0.431, 5.565, 21.017], [-4.766, 8.634, 21.028], [3.169, 5.169, 22.465], [1.0, 8.742, 22.476], [-1.164, 8.227, 22.466], [5.332, 5.668, 22.436], [3.162, 9.242, 22.448], [7.498, 6.183, 22.446], [-3.336, 3.634, 22.461], [-7.666, 6.692, 22.46], [-1.167, 4.138, 22.472], [-5.498, 7.196, 22.451], [1.004, 4.646, 22.462], [-3.333, 7.722, 22.482], [2.566, 7.212, 22.734], [0.402, 10.8, 22.764], [-1.778, 10.29, 22.776], [4.73, 7.724, 22.743], [-6.112, 5.176, 22.762], [-1.772, 2.106, 22.755], [-3.93, 5.688, 22.749], [0.4, 2.615, 22.766], [-1.765, 6.191, 22.73], [2.575, 3.124, 22.768], [0.393, 6.705, 22.75], [4.738, 3.652, 22.767]]}}], "notes_on_the_results": {"notes": ["at electron barriers under 0.20 eV the Fermi level is inside r²SCAN's own conduction band, whose electrons may hold the barrier up", "the calculated gap is 0.2 to 0.4 eV narrower than the measured one"]}, "run_times": ["structure search with the learned potential PET-MAD, 5 runs (208 to 288 atoms): 1,003 to 2,887 s each on 16 vCPUs (AMD EPYC, Intel Xeon).", "r²SCAN relaxation in our DFT code (208 atoms): 189 s on 16 vCPUs (Intel Xeon).", "r²SCAN single point in our DFT code (208 atoms): 1,463 s on 16 vCPUs (Intel Xeon).", "r²SCAN relaxation in our DFT code, 2 runs (288 atoms): 138 to 216 s each on 60 vCPUs (Intel Xeon).", "r²SCAN single point in our DFT code, 2 runs (288 atoms): 119 to 417 s each on 60 vCPUs (Intel Xeon)."]}